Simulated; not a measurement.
{"formula": "Mg3ZrTi2N6", "space_group": "C2/m", "property": "point defect", "of": {"defect": "Ti vacancy"}, "method": {"name": "HSE06 supercell at one k-point, with the atoms held where r²SCAN left them after a search in PBEsol, and corrected for its size", "program": "VASP 6.6.1, with our DFT code for the band gap and the permittivities, and pydefect 0.10.1 for the correction"}, "notes": ["Charges from +2 to −4 were calculated, in a supercell of 96 atoms whose images lie 10.7 Å apart. There, at one mean-value k-point, away from Γ, VASP relaxed 42 defect structures with PBEsol, and then, with r²SCAN, the best at each charge that the defect held. A relaxation stops, often at its first step in the second functional, once it is predicted to gain under 4 meV more in the first or 8 meV in the second, and that gain is counted. One that runs out of steps may have up to 50 meV left. The size correction (after Kumagai and Oba) uses a static permittivity taken as 26 to over 200 by axis. In our DFT code's perturbation theory with r²SCAN a polar vibration is imaginary, at 46i cm⁻¹, so the crystal has no static permittivity of its own, and that vibration is taken as real and very soft.", "At a charge of −2 or above, the vacancy's holes can bond the anions around it in many ways. So further starting structures brought those anions together, or moved one towards the empty site. The most promising new structures, if any, were also relaxed in r²SCAN, and count where it finds them clearly lower. A still lower one isn't ruled out.", "Only the nearest neighbours are listed, so longer bonds may be left out."], "caution": "Some of these results are doubtful; see the notes after them.", "values": {"host_band_gap_eV": 1.51, "stable_charges": null, "transition_levels": [{"charges": "+2/-4", "above_valence_band_eV": null, "below_conduction_band_eV": null}]}, "structure": {"cell": {"a": 5.337, "b": 9.25, "c": 5.338, "beta": 109.42}, "sites": [["Mg", "2a", 0, 0, 0], ["Mg", "4g", 0, 0.3308, 0], ["Zr", "2d", 0, 0.5, 0.5], ["Ti", "4h", 0, 0.1667, 0.5], ["N", "4i", 0.2332, 0, 0.7341], ["N", "8j", 0.2505, 0.1723, 0.2684]], "relaxed_in": "r²SCAN", "starting_structure": "a calculated one from the Alexandria database"}, "ground_state": {"method": "r²SCAN", "program": "our DFT code", "energy_above_hull_meV_per_atom": 27, "magnetic_order": "none"}, "notes_on_the_results": {"notes": ["By its imaginary polar vibration the perfect crystal would distort at 0 K, and these numbers are for the undistorted form.", "VASP then ran HSE06 on seven of the defect's structures and on the perfect cell, with the atoms held. Those are the states that were stable in r²SCAN or might become so, and the hybrid hasn't tested any other charge. The valence-band top is the perfect cell's highest level, moved by r²SCAN's step from its k-point to the true top, and the gap of 1.5 eV is HSE06's by our DFT code.", "As the Fermi level rises through the gap, the defect's charge seems to go from +2 to −4. (+2/−4) isn't settled: at a charge of −2, a further hole may well be held like the one before it, but this method can't show by how much. The charge of +2 may not be stable at all, since the state at a charge of −2 may lie lower.", "Counting from the valence-band top, the study from r²SCAN's energies, in the same gap, has (+2/−4) unsettled at 0.65 eV.", "At a charge of −4, its 6 nearest N (at first 2.11 Å away) move about 0.2 Å outwards. At a charge of +2, one N atom nearby moves 1.9 Å, and then has 2 N at 1.33 Å.", "These further numbers aren't settled. By HSE06's own states, at +2, +1, 0, −1, −2, −3 and −4, (−2/−3) lies 0.43 eV inside the valence band, and (+2/−4) lies 0.74 eV above the valence-band top.", "The remaining notes are on the crystal's structure and ground state.", "At its size, the gap in r²SCAN is typically 20 to 40% too narrow, by our tests, and can be under half the real one."], "on_the_method": {"known_error": "This sort of defect wasn't checked systematically, but donors' levels deeper than 0.1 eV were 0.3 eV from measured ones on average, and anion vacancies' 0.5 eV."}}, "run_times": {"this_property": ["Our DFT code, r²SCAN single point (12 atoms, 80 k-points): 8 s on 4 vCPUs (Intel Xeon).", "Our DFT code, HSE06 single point with band energies (12 atoms, 5×5×5 k-mesh, bands at 2 k-points): 55 s on 16 vCPUs (Intel Xeon).", "Our DFT code, r²SCAN single point with band energies (12 atoms, 180 k-points, bands at 4 k-points): 11 s on 4 vCPUs (Intel Xeon).", "Our DFT code, r²SCAN DFPT Γ-point phonons, permittivity and Born charges with their ground state (12 atoms, 5×5×5 k-mesh, further k-points of its own for the field's response): 49 s on 16 vCPUs (Intel Xeon).", "pydefect, finite-size charge corrections, 47 runs: 2 to 8 s each on 4 vCPUs, summing to 2.2 min.", "Its runs, timed or not, include those on the perfect crystal, and the semilocal search for the defect's structures."]}}